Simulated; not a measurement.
{"material": "amorphous Al₀.₈Zr₀.₂O₁.₃₇N₀.₁₅ on GaN", "family": "amorphous insulators on GaN and silicon carbide", "design": {"channel": "GaN", "host": "Al", "guest": "Zr", "share": 0.2, "nitrogen": 0.1}, "what": "one cell of amorphous Al₀.₈Zr₀.₂O₁.₃₇N₀.₁₅", "formula": "Al37Zr9N7O63", "method": "Quenched from the melt with the learned potential PET-MAD, which also gave the vibrations, and relaxed with its cell in r²SCAN (our DFT code). The gap with vibrations is from one snapshot, so its difference from the gap at rest is noisy. A gap is at Γ. It passes over one filled level for every 20 anions, and up to as many empty ones that are spread over fewer than ten atoms. The number of empty levels that are passed over is 0 in r²SCAN, 0 in HSE06, and in dielectric-dependent PBE0 0 at rest and 2 in the snapshot. So those four gaps may not all end on the same level. With no empty level passed over in each, and the same filled ones, the gaps would be 4.38, 5.34, 6.54 and 6.11 eV. Our DFT code is version 0.2.0, and VASP is version 6.6.1, in our patched build r10. PET-MAD gives forces in two ways, as the gradient of its energy and by a quicker direct prediction, which needn't agree with it. This cell was quenched with the gradient, and the glasses in the method's own check against measurements with the direct forces. The optical permittivity is from r²SCAN in VASP.", "check_against_measurements": {"summary": "Barriers for holes were compared with 18 photoemission values from three groups, mostly of simple oxides on GaN. A change of insulator within one group's values was 0.63 eV off, against 1.03 eV for predicting no change, but among the metal oxides alone it was hardly better than predicting no change. Barriers for electrons failed the same check (1.6 eV off, no better than no change), and oxynitrides, the interface's own dipole and the other properties are unchecked.", "properties": {"barrier for holes": {"bar": "missed, with an error in a change of 0.63 eV, where 0.5 was allowed and predicting no change gives 1.03", "least_change_taken_as_resolved": "0.65 eV"}}, "failed": {"barrier for electrons": "an error in a change of 1.63 eV, against a bar of 0.50 and 1.60 for predicting no change"}}, "known_limit": "Against 12 measured cases on GaN and SiC, ten of this method's conduction edges were within about 0.8 eV, as often high as low. MgO's was about 3 eV too low, and that of an oxide of Al and Ti 1.5 eV too high. So a change in the barrier for electrons between insulators was no better than predicting none.", "caveats": ["By our own rule, a cell is partly crystallised if its cations' strongest Bragg peak is over half a perfect crystal's. Glassy ones have 0.15 to 0.4 of it, and some lie between.", "The hybrid's gaps of these glasses can miss those of real films by about 2 eV either way. Silica's is 9.9 eV against a measured 8.9 (Afanas'ev and Stesmans, 2000), and MgO's barriers on GaN are 2.3 eV for holes and 0.1 for electrons, against a measured 1.2 and 2.8 (Supardan and colleagues, 2019)."], "quench_ps": 13.8, "partly_crystallised": false, "density_g_cm3": 3.583, "optical_permittivity_zz": 3.317, "gap_ev": {"r2scan": 4.38, "hse06": 5.338, "dielectric_dependent_pbe0": 6.544, "dielectric_dependent_pbe0_with_vibrations": null}, "cations": {"Al": {"anions_around": 4.378, "median_bond_angstrom": 1.806}, "Zr": {"anions_around": 6.667, "median_bond_angstrom": 2.175}}, "largest_force_left_ev_angstrom": 0.014, "structure_from_learned_potential": {"lattice_angstrom": [[11.084, 0.0, 0.0], [0.0, 11.084, 0.0], [0.0, 0.0, 11.084]], "sites_fractional": [["O", 0.8202, 0.9168, 0.3267], ["Zr", 0.6969, 0.7581, 0.6715], ["O", 0.0274, 0.9846, 0.6329], ["Al", 0.3993, 0.4389, 0.4989], ["Al", 0.3111, 0.5652, 0.2472], ["O", 0.827, 0.0941, 0.9649], ["Zr", 0.9425, 0.586, 0.7099], ["Al", 0.9819, 0.1785, 0.4161], ["Al", 0.8277, 0.9325, 0.9564], ["O", 0.2841, 0.0026, 0.2326], ["O", 0.0433, 0.574, 0.5166], ["O", 0.7673, 0.5629, 0.6867], ["N", 0.8807, 0.747, 0.6135], ["O", 0.6441, 0.2503, 0.0033], ["Al", 0.2012, 0.1922, 0.8064], ["N", 0.7039, 0.7261, 0.4765], ["O", 0.0742, 0.0616, 0.0872], ["Al", 0.7704, 0.2183, 0.8693], ["O", 0.7115, 0.3527, 0.5687], ["O", 0.5031, 0.8116, 0.5854], ["O", 0.5496, 0.5039, 0.5331], ["Zr", 0.2122, 0.9617, 0.523], ["O", 0.0822, 0.0982, 0.8569], ["Al", 0.5404, 0.9713, 0.5428], ["O", 0.077, 0.3365, 0.0638], ["O", 0.5921, 0.1321, 0.5513], ["Al", 0.0307, 0.6275, 0.2291], ["Al", 0.1289, 0.3579, 0.6121], ["O", 0.1903, 0.2162, 0.2562], ["Al", 0.3449, 0.2697, 0.2609], ["O", 0.9314, 0.7057, 0.3262], ["Al", 0.9824, 0.4585, 0.4257], ["Al", 0.9269, 0.8399, 0.225], ["O", 0.9717, 0.8832, 0.9234], ["O", 0.0321, 0.3195, 0.4808], ["Al", 0.6833, 0.4476, 0.4441], ["O", 0.1288, 0.2021, 0.6605], ["O", 0.0722, 0.7277, 0.7513], ["O", 0.5645, 0.6438, 0.7361], ["O", 0.313, 0.8193, 0.1188], ["Al", 0.2215, 0.77, 0.7815], ["O", 0.6321, 0.5511, 0.3254], ["Al", 0.0272, 0.7201, 0.955], ["O", 0.1044, 0.0725, 0.416], ["Al", 0.7381, 0.8886, 0.4558], ["O", 0.4053, 0.2924, 0.4099], ["Al", 0.5871, 0.3975, 0.9742], ["Al", 0.1147, 0.9682, 0.9575], ["O", 0.0773, 0.9007, 0.2518], ["O", 0.4399, 0.21, 0.1557], ["O", 0.8361, 0.509, 0.4403], ["N", 0.2357, 0.3469, 0.8372], ["Al", 0.1266, 0.3543, 0.2121], ["Al", 0.357, 0.9949, 0.8172], ["O", 0.6987, 0.9387, 0.6005], ["O", 0.3498, 0.712, 0.8609], ["O", 0.1156, 0.8062, 0.5264], ["O", 0.8545, 0.1637, 0.7228], ["O", 0.5757, 0.7331, 0.9953], ["Al", 0.5315, 0.6438, 0.1096], ["Zr", 0.6253, 0.4483, 0.7129], ["O", 0.1648, 0.5925, 0.9906], ["O", 0.8861, 0.3205, 0.9335], ["O", 0.9898, 0.7239, 0.112], ["N", 0.5341, 0.9838, 0.0637], ["O", 0.1684, 0.8104, 0.9395], ["Zr", 0.6508, 0.9157, 0.2095], ["O", 0.245, 0.4499, 0.5522], ["O", 0.6615, 0.2597, 0.7601], ["Al", 0.8369, 0.4775, 0.9697], ["Al", 0.6978, 0.4626, 0.2113], ["Al", 0.4411, 0.7407, 0.7257], ["N", 0.9334, 0.2028, 0.2537], ["O", 0.719, 0.8768, 0.8569], ["O", 0.4807, 0.898, 0.806], ["O", 0.5574, 0.75, 0.233], ["O", 0.2938, 0.8338, 0.4084], ["O", 0.5889, 0.9261, 0.3903], ["Al", 0.3874, 0.3139, 0.7847], ["Al", 0.0106, 0.8312, 0.6413], ["Al", 0.7727, 0.1956, 0.3141], ["Al", 0.001, 0.1116, 0.7157], ["O", 0.579, 0.4863, 0.1055], ["O", 0.2998, 0.6963, 0.6499], ["O", 0.3573, 0.15, 0.7836], ["Zr", 0.9511, 0.1953, 0.0707], ["O", 0.04, 0.473, 0.2772], ["N", 0.9462, 0.579, 0.8972], ["O", 0.4864, 0.4081, 0.8555], ["O", 0.7013, 0.4683, 0.8917], ["O", 0.2752, 0.4141, 0.2243], ["O", 0.8251, 0.4824, 0.1255], ["O", 0.3852, 0.0477, 0.5362], ["Al", 0.2301, 0.838, 0.2578], ["Al", 0.5723, 0.148, 0.1031], ["Al", 0.288, 0.7011, 0.0086], ["Al", 0.7317, 0.1996, 0.6119], ["O", 0.8053, 0.885, 0.1101], ["O", 0.4344, 0.325, 0.632], ["O", 0.3774, 0.6066, 0.1102], ["O", 0.8268, 0.159, 0.4666], ["N", 0.3728, 0.5808, 0.3991], ["O", 0.7024, 0.3387, 0.3156], ["O", 0.2506, 0.9217, 0.7208], ["Al", 0.5771, 0.8731, 0.9329], ["Al", 0.3644, 0.9718, 0.0968], ["O", 0.6757, 0.107, 0.2223], ["O", 0.2838, 0.0094, 0.9608], ["Al", 0.8577, 0.6685, 0.463], ["Zr", 0.5351, 0.6952, 0.4098], ["Al", 0.1338, 0.0606, 0.2457], ["Al", 0.4497, 0.1973, 0.5342], ["Zr", 0.2202, 0.6506, 0.4957], ["Zr", 0.1004, 0.4428, 0.9121], ["O", 0.0403, 0.4314, 0.7219], ["O", 0.1836, 0.668, 0.2693]]}, "structure_after_r2scan": {"lattice_angstrom": [[11.354, -0.06, 0.038], [-0.06, 10.851, -0.159], [0.038, -0.159, 11.007]], "sites_fractional": [["O", 0.8153, 0.9147, 0.3244], ["Zr", 0.7022, 0.7624, 0.6753], ["O", 0.0345, 0.9818, 0.6369], ["Al", 0.4019, 0.4401, 0.4955], ["Al", 0.3157, 0.566, 0.2422], ["O", 0.8289, 0.0939, 0.9582], ["Zr", 0.9412, 0.5808, 0.708], ["Al", 0.972, 0.1744, 0.4155], ["Al", 0.8298, 0.9286, 0.9531], ["O", 0.2731, 0.0092, 0.2438], ["O", 0.0533, 0.5674, 0.52], ["O", 0.7668, 0.5643, 0.6929], ["N", 0.884, 0.7457, 0.6184], ["O", 0.634, 0.2524, 0.0226], ["Al", 0.2052, 0.1967, 0.806], ["N", 0.7066, 0.731, 0.4823], ["O", 0.0705, 0.0635, 0.089], ["Al", 0.7885, 0.2134, 0.8538], ["O", 0.709, 0.3518, 0.5707], ["O", 0.502, 0.8116, 0.5845], ["O", 0.5515, 0.5053, 0.5291], ["Zr", 0.2091, 0.9665, 0.5251], ["O", 0.0842, 0.1065, 0.8578], ["Al", 0.5362, 0.9712, 0.5418], ["O", 0.0751, 0.3371, 0.0624], ["O", 0.5874, 0.1346, 0.5441], ["Al", 0.0358, 0.6308, 0.2305], ["Al", 0.1296, 0.3592, 0.6042], ["O", 0.1797, 0.22, 0.2601], ["Al", 0.3348, 0.2585, 0.2609], ["O", 0.9342, 0.7056, 0.3293], ["Al", 0.9829, 0.4585, 0.4247], ["Al", 0.924, 0.8391, 0.2242], ["O", 0.9729, 0.8829, 0.92], ["O", 0.0259, 0.3172, 0.4812], ["Al", 0.6875, 0.448, 0.4459], ["O", 0.1373, 0.2021, 0.657], ["O", 0.0777, 0.7208, 0.7501], ["O", 0.5662, 0.6481, 0.7379], ["O", 0.3145, 0.8301, 0.1203], ["Al", 0.2234, 0.7687, 0.7809], ["O", 0.6454, 0.5541, 0.3289], ["Al", 0.0292, 0.721, 0.9552], ["O", 0.094, 0.072, 0.4186], ["Al", 0.733, 0.8965, 0.455], ["O", 0.4044, 0.2888, 0.4041], ["Al", 0.5896, 0.3946, 0.9751], ["Al", 0.1162, 0.9736, 0.9566], ["O", 0.0742, 0.8977, 0.2506], ["O", 0.4192, 0.1736, 0.1557], ["O", 0.8407, 0.5086, 0.4495], ["N", 0.2392, 0.3558, 0.8392], ["Al", 0.133, 0.36, 0.2066], ["Al", 0.3575, 0.9983, 0.8226], ["O", 0.695, 0.9483, 0.6028], ["O", 0.3498, 0.7159, 0.8619], ["O", 0.1194, 0.8031, 0.5284], ["O", 0.865, 0.1661, 0.7122], ["O", 0.5878, 0.7369, 0.0019], ["Al", 0.5277, 0.6436, 0.1055], ["Zr", 0.6269, 0.4504, 0.715], ["O", 0.1633, 0.5963, 0.9917], ["O", 0.889, 0.3213, 0.9288], ["O", 0.9877, 0.7209, 0.1126], ["N", 0.5336, 0.9798, 0.0649], ["O", 0.1678, 0.8144, 0.9405], ["Zr", 0.6485, 0.905, 0.2021], ["O", 0.2487, 0.4459, 0.5461], ["O", 0.6693, 0.2491, 0.7619], ["Al", 0.8369, 0.4785, 0.9685], ["Al", 0.6962, 0.4602, 0.2094], ["Al", 0.4423, 0.7422, 0.7249], ["N", 0.9238, 0.1955, 0.2534], ["O", 0.7178, 0.8763, 0.8542], ["O", 0.4802, 0.9017, 0.8084], ["O", 0.5528, 0.7428, 0.2356], ["O", 0.2888, 0.8368, 0.4092], ["O", 0.5874, 0.9198, 0.3897], ["Al", 0.3863, 0.3218, 0.7833], ["Al", 0.016, 0.8259, 0.6439], ["Al", 0.7678, 0.19, 0.3134], ["Al", 0.0086, 0.116, 0.7137], ["O", 0.5768, 0.4877, 0.1084], ["O", 0.304, 0.6937, 0.6492], ["O", 0.3574, 0.1548, 0.7846], ["Zr", 0.9483, 0.1963, 0.0713], ["O", 0.0428, 0.4736, 0.2764], ["N", 0.9454, 0.5803, 0.8959], ["O", 0.4926, 0.4074, 0.8556], ["O", 0.7027, 0.4663, 0.8939], ["O", 0.2818, 0.4096, 0.215], ["O", 0.8219, 0.4773, 0.1246], ["O", 0.3835, 0.0472, 0.5365], ["Al", 0.2288, 0.8425, 0.2584], ["Al", 0.5669, 0.1433, 0.111], ["Al", 0.2862, 0.7082, 0.0097], ["Al", 0.7288, 0.1936, 0.6084], ["O", 0.8062, 0.8822, 0.106], ["O", 0.4353, 0.3299, 0.6299], ["O", 0.3765, 0.6093, 0.1027], ["O", 0.8199, 0.153, 0.4652], ["N", 0.3767, 0.5806, 0.395], ["O", 0.7017, 0.3365, 0.3151], ["O", 0.2522, 0.9236, 0.7246], ["Al", 0.5765, 0.8744, 0.9318], ["Al", 0.3633, 0.9952, 0.1071], ["O", 0.6655, 0.1007, 0.2287], ["O", 0.2828, 0.0191, 0.9656], ["Al", 0.8545, 0.6736, 0.4632], ["Zr", 0.5401, 0.6927, 0.4137], ["Al", 0.1243, 0.0602, 0.249], ["Al", 0.4486, 0.1979, 0.53], ["Zr", 0.2233, 0.6489, 0.4943], ["Zr", 0.0987, 0.4434, 0.9096], ["O", 0.0421, 0.4258, 0.7213], ["O", 0.1873, 0.6668, 0.2652]]}, "notes_on_the_results": {"why_null": "Values of dielectric_dependent_pbe0_with_vibrations that aren't known to be sound are left out."}, "run_times": ["r²SCAN and HSE06 on the channel's crystal in our DFT code (4 atoms): 11 s on 16 vCPUs (Intel Xeon).", "melt and quench of the insulator on the channel with PET-MAD, 10 runs (303 atoms): 665 to 1,702 s each on 16 vCPUs (AMD EPYC, Intel Xeon).", "r²SCAN relaxation of the stack in our DFT code, 10 runs (393 atoms): 339 to 525 s each on 16 vCPUs (AMD EPYC, Intel Xeon).", "melt, quench and vibrations of the glass with PET-MAD, on its energy's gradient, 6 runs (116 atoms): 3,473 to 4,675 s each on 4 vCPUs (AMD EPYC).", "r²SCAN relaxation of the glass in our DFT code, 6 runs (116 atoms): 71 to 213 s each on 16 vCPUs (AMD EPYC).", "levels of the glass in our DFT code, once with HSE06 and twice with dielectric-dependent PBE0, 6 runs (116 atoms): 131 to 172 s each on 16 vCPUs (AMD EPYC)."]}